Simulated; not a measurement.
{"subject": "Diffusion of Hf along the Σ3 (111)[1-10] symmetric tilt boundary of Mo (bcc)", "series": ["Solutes and the host's own atoms diffusing along the Σ3 (111)[1-10] symmetric tilt boundary of Mo (bcc), in which the moving element changes", "Diffusion of Hf along grain boundaries of Mo (bcc), in which the boundary changes", "Diffusion of Hf along the Σ3 (111)[1-10] symmetric tilt boundary of metals, in which the host changes"], "method": "Plane-wave PAW r²SCAN, at a cutoff of 450 eV, with no spin–orbit coupling, zero-point energy, tunnelling or entropy. The periodic cell has 120 sites and one defect, 8.9 Å from its images. Its size is fixed, as are the atoms at its second boundary, 13.9 Å away. The perfect crystal's cell has 128 sites, and meshes that are about as dense. A learned potential proposed the defect's forms and the hops between them, some of several atoms at once, within about 4.5 Å of the boundary. An optimiser of ours then relaxed on r²SCAN's forces the forms that might be lowest, and the forms and saddles of the lowest routes, aiming at 0.03 eV/Å, on 6 k-points and with a Gaussian smearing of 0.25 eV. Those runs had no spin. It passed by those of the host's hops that the potential, corrected by the case's DFT results, put about 0.3 eV or more under their route's top. Hops in which atoms pass from site to site in a ring round the cell were left out. Each relaxed hop was traced from end to end, in steps that move no atom by more than about 1 Å, so a short one may have no points but its ends and its top. No frequencies were calculated. Each energy is a single point on 30 k-points, with a search for lower electronic states, extrapolated from a smearing of 0.15 eV. There the program solves a few k-points and interpolates to the rest, and the search's trials take a coarser mesh. The other methods are such single points on r²SCAN's deciding structures, on 30 k-points, scaled to their own volume of Mo: PBEsol (300 eV, lengths × 0.9932) and RPBE (300 eV, lengths × 1.008). Lengths, charges and moments are r²SCAN's. A route is a chain of hops that carries Hf on without end, at least partly along the named direction, and its migration barrier is its highest point over that defect's lowest form. A guest and its vacancy or extra atom travel together, within about half the cell's width, so routes on which they part are left out. Each activation energy counts from the lowest state in its own cell, so where the boundary binds the mover it can have a higher one than the crystal and still carry more. An activation energy adds the cost of forming that defect from the lowest state of Hf in the same cell, with the host's atoms taken from or given to the perfect crystal.", "known_errors": "In random cases without a gap, a second search, twice as hard and on another potential, changed the easiest direction's value by 0.03 eV on average (2% of the mean value), and by over 0.1 eV in 4 of 32, and the other direction's by 0.02 eV on average (1% of the mean value), and by over 0.1 eV in 3 of 32. In tests, mostly of metals' grain boundaries, a new search in a cell of about twice the area changed the easiest direction's value by 0.15 eV on average (8% of the mean value), and by over 0.1 eV in 7 of 12, and the other direction's by 0.13 eV on average (6% of the mean value), and by over 0.1 eV in 3 of 11. One ordered boundary or interface at 0 K isn't a real one, which is more disordered and has many routes.", "lab_check": "This sort missed its lab check, of activation energies in metals. Differences between guests in one metal were off by 0.41 eV, or 148% of their measured size. Differences between metals' self-diffusion were off by 0.50 eV, or 54% of their measured size. Most guests' measurements are of the triple product, which includes segregation, and were compared with the route's top over the guest in the perfect crystal. The median of three of our higher-energy boundaries stood for a polycrystal. Each was taken in its easiest direction, though a real polycrystal needs the harder ones too.", "clean_boundary": {"method": "r²SCAN", "crystal": "bcc", "sigma": 3, "disorientation_deg": 60.0, "energy_J_m2": 2.026, "excess_volume_A": 0.26, "work_of_separation_J_m2": 4.41, "roomiest_hole_radius_A": 2.1, "roomiest_hole_radius_in_the_bulk_A": 1.76, "repeat_in_coincidence_cells": 1, "found_by": "A search of 2,861 trials on interatomic potentials, ranked by the learned PET-MAD, varied the grains' slide, the boundary's number of atoms and its repeat, at the crystal's composition. r²SCAN relaxed the lowest candidates, and this is the lowest of those that ended soundly, or the simplest that ties with it. Another form lies within 3% of its energy."}, "in_the_perfect_crystal": [{"defect": "Hf on a site", "searched": {"PET-MAD": {"starts": 5, "forms": 1}, "r²SCAN": {"forms": 1}}, "forms": [{"form": "A", "Hf": {"neighbours_A": {"Mo": [2.78, 2.78, 2.78, 2.78, 2.78, 2.78, 2.78, 2.78, 3.16, 3.16, 3.16, 3.16, 3.16, 3.16]}, "next_atom_beyond_those_A": 4.46, "Voronoi_volume_A3": 16.3, "from_the_nearest_Mo_site_A": 0.0, "Bader_charge_e": 1.18}, "over_the_lowest_form_eV": {"r²SCAN": 0.0}}], "lowest_form_over_the_lowest_state_of_Hf_here_eV": {"r²SCAN": 0.0, "PBEsol": 0.0, "RPBE": 0.0}}, {"defect": "Hf in place of Mo, with one Mo vacancy", "searched": {"PET-MAD": {"starts": 25, "forms": 6, "paths": 16}, "r²SCAN": {"forms": 4, "paths": 2, "further_tops_looked_at": 1}}, "forms": [{"form": "A", "Hf": {"neighbours_A": {"Mo": [2.75, 2.75, 2.75, 2.82, 2.82, 2.83, 2.93, 3.07, 3.08, 3.08, 3.24, 3.24, 3.24]}, "next_atom_beyond_those_A": 4.27, "Voronoi_volume_A3": 18.5, "from_the_nearest_Mo_site_A": 0.19, "Bader_charge_e": 1.23}, "emptiest_Mo_site_before_it_was_emptied": {"neighbours_A": {"Mo": [2.73, 2.73, 2.73, 2.73, 2.73, 2.73, 2.73, 2.73, 3.15, 3.15, 3.15, 3.15, 3.15, 3.15]}, "next_atom_beyond_those_A": 4.46, "Voronoi_volume_A3": 15.6}, "nearest_atom_to_that_site_now_A": 2.54, "Hf_to_that_A": 2.54, "over_the_lowest_form_eV": {"r²SCAN": 0.0}}, {"form": "B", "Hf": {"neighbours_A": {"Mo": [2.78, 2.78, 2.78, 2.78, 2.78, 2.78, 2.79, 2.79, 3.15, 3.15, 3.15, 3.15, 3.17, 3.17]}, "next_atom_beyond_those_A": 4.45, "Voronoi_volume_A3": 16.3, "from_the_nearest_Mo_site_A": 0.01, "Bader_charge_e": 1.19}, "emptiest_Mo_site_before_it_was_emptied": {"neighbours_A": {"Mo": [2.73, 2.73, 2.73, 2.73, 2.73, 2.73, 2.73, 2.73, 3.15, 3.15, 3.15, 3.15, 3.15, 3.15]}, "next_atom_beyond_those_A": 4.46, "Voronoi_volume_A3": 15.6}, "nearest_atom_to_that_site_now_A": 2.68, "Hf_to_that_A": 4.44, "over_the_lowest_form_eV": {"r²SCAN": 0.13}}], "lowest_form_over_the_lowest_state_of_Hf_here_eV": {"r²SCAN": 2.96, "PBEsol": 2.89, "RPBE": 2.65}, "main_hops": [{"hop": 1, "between_forms": ["A", "A"], "atoms_that_move_A": [["Hf", 2.34]], "Hf_at_the_top": {"neighbours_A": {"Mo": [2.74, 2.74, 2.74, 2.74, 2.74, 2.74]}, "next_atom_beyond_those_A": 3.39, "Voronoi_volume_A3": 20.3, "Bader_charge_e": 1.22}, "top_over_its_two_ends_eV": {"r²SCAN": [0.93, 0.93]}, "top_over_the_lowest_form_eV": {"r²SCAN": 0.93}}, {"hop": 2, "between_forms": ["A", "B"], "atoms_that_move_A": [["Mo", 2.66]], "Mo_at_the_top": {"neighbours_A": {"Mo": [2.64, 2.67, 2.67, 2.71, 2.72, 2.74]}, "next_atom_beyond_those_A": 3.14, "Voronoi_volume_A3": 19.3, "Bader_charge_e": 0.06}, "top_over_its_two_ends_eV": {"r²SCAN": [1.44, 1.31]}, "top_over_the_lowest_form_eV": {"r²SCAN": 1.44}}], "lowest_route_in_any_direction": {"hops_in_a_repeat": 7, "repeat_A": 2.74, "highest_hop": 2, "migration_barrier_eV": {"r²SCAN": 1.44, "PBEsol": 1.33, "RPBE": 1.28}}}, {"defect": "Hf as an interstitial, or on a site beside an interstitial Mo atom", "not_calculated": "The learned potential put this defect's forms, and any routes that it found, over 1 eV above another's."}], "at_the_boundary": [{"defect": "Hf on a site", "searched": {"PET-MAD": {"starts": 25, "forms": 9}, "r²SCAN": {"forms": 3}}, "forms": [{"form": "A", "Hf": {"height_A": 1.57, "neighbours_A": {"Mo": [2.74, 2.74, 2.75, 2.9, 2.91, 2.91, 2.97, 3.07, 3.13, 3.13, 3.36, 3.37, 3.38]}, "next_atom_beyond_those_A": 3.56, "Voronoi_volume_A3": 18.5, "from_the_nearest_Mo_site_A": 0.35, "Bader_charge_e": 1.28}, "over_the_lowest_form_eV": {"r²SCAN": 0.0}}, {"form": "B", "Hf": {"height_A": 0.01, "neighbours_A": {"Mo": [2.83, 2.84, 2.89, 2.9, 2.9, 2.91, 2.96, 2.97, 3.15, 3.16, 3.22, 3.24, 3.3, 3.31]}, "next_atom_beyond_those_A": 4.45, "Voronoi_volume_A3": 19.0, "from_the_nearest_Mo_site_A": 0.0, "Bader_charge_e": 1.32}, "over_the_lowest_form_eV": {"r²SCAN": 0.03}}], "lowest_form_over_the_lowest_state_of_Hf_here_eV": {"r²SCAN": 0.0, "PBEsol": 0.0, "RPBE": 0.0}}, {"defect": "Hf in place of Mo, with one Mo vacancy", "searched": {"PET-MAD": {"starts": 261, "forms": 276, "paths": 499}, "r²SCAN": {"forms": 12, "paths": 3, "further_tops_looked_at": 30}}, "forms": [{"form": "A", "Hf": {"height_A": 1.28, "neighbours_A": {"Mo": [2.83, 2.83, 2.83, 2.84, 2.93, 2.99, 3.07, 3.19, 3.2, 3.2, 3.35, 3.35]}, "next_atom_beyond_those_A": 3.55, "Voronoi_volume_A3": 19.9, "from_the_nearest_Mo_site_A": 0.63, "Bader_charge_e": 1.34}, "emptiest_Mo_site_before_it_was_emptied": {"height_A": 1.21, "neighbours_A": {"Mo": [2.44, 2.57, 2.66, 2.67, 2.67, 2.73, 2.87, 2.95, 3.05, 3.05, 3.05]}, "next_atom_beyond_those_A": 3.91, "Voronoi_volume_A3": 15.4}, "nearest_atom_to_that_site_now_A": 2.19, "Hf_to_that_A": 2.54, "host_atoms_well_off_their_sites": 3, "over_the_lowest_form_eV": {"r²SCAN": 0.0}}, {"form": "B", "Hf": {"height_A": 1.44, "neighbours_A": {"Mo": [2.83, 2.83, 2.84, 2.85, 2.91, 2.98, 3.06, 3.2, 3.21, 3.22, 3.33, 3.34]}, "next_atom_beyond_those_A": 3.56, "Voronoi_volume_A3": 19.9, "from_the_nearest_Mo_site_A": 0.56, "Bader_charge_e": 1.35}, "emptiest_Mo_site_before_it_was_emptied": {"height_A": 1.22, "neighbours_A": {"Mo": [2.44, 2.57, 2.66, 2.67, 2.67, 2.74, 2.83, 2.96, 3.05, 3.05, 3.05]}, "next_atom_beyond_those_A": 3.89, "Voronoi_volume_A3": 15.4}, "nearest_atom_to_that_site_now_A": 2.01, "Hf_to_that_A": 2.28, "over_the_lowest_form_eV": {"r²SCAN": 0.16}}, {"form": "C", "Hf": {"height_A": 1.05, "neighbours_A": {"Mo": [2.51, 2.72, 2.76, 2.77, 2.78, 2.86, 2.9, 2.92, 3.1, 3.11, 3.14]}, "next_atom_beyond_those_A": 3.68, "Voronoi_volume_A3": 16.9, "from_the_nearest_Mo_site_A": 0.17, "Bader_charge_e": 0.99}, "emptiest_Mo_site_before_it_was_emptied": {"height_A": 1.21, "neighbours_A": {"Mo": [2.44, 2.57, 2.66, 2.67, 2.67, 2.73, 2.87, 2.95, 3.05, 3.05, 3.05]}, "next_atom_beyond_those_A": 3.91, "Voronoi_volume_A3": 15.4}, "nearest_atom_to_that_site_now_A": 2.02, "Hf_to_that_A": 4.86, "host_atoms_well_off_their_sites": 1, "over_the_lowest_form_eV": {"r²SCAN": 1.67}}, {"form": "D", "Hf": {"height_A": 1.17, "neighbours_A": {"Mo": [2.48, 2.62, 2.77, 2.78, 2.79, 2.79, 2.89, 3.02, 3.04, 3.08, 3.09]}, "next_atom_beyond_those_A": 3.75, "Voronoi_volume_A3": 16.5, "from_the_nearest_Mo_site_A": 0.08, "Bader_charge_e": 0.92}, "emptiest_Mo_site_before_it_was_emptied": {"height_A": 1.22, "neighbours_A": {"Mo": [2.44, 2.57, 2.66, 2.67, 2.67, 2.74, 2.83, 2.96, 3.05, 3.05, 3.05]}, "next_atom_beyond_those_A": 3.89, "Voronoi_volume_A3": 15.4}, "nearest_atom_to_that_site_now_A": 1.95, "Hf_to_that_A": 4.45, "over_the_lowest_form_eV": {"r²SCAN": 1.94}}], "lowest_form_over_the_lowest_state_of_Hf_here_eV": {"r²SCAN": 0.52, "PBEsol": 0.53, "RPBE": 0.47}, "main_hops": [{"hop": 1, "between_forms": ["B", "D"], "atoms_that_move_A": [["Mo", 2.53], ["Hf", 2.26]], "Hf_at_the_top": {"height_A": 1.24, "neighbours_A": {"Mo": [2.51, 2.6, 2.78, 2.85, 2.88, 2.9, 2.96, 2.96, 3.02, 3.15, 3.17]}, "next_atom_beyond_those_A": 3.75, "Voronoi_volume_A3": 17.3, "Bader_charge_e": 0.96}, "top_over_its_two_ends_eV": {"r²SCAN": [2.02, 0.24]}, "top_over_the_lowest_form_eV": {"r²SCAN": 2.18}}, {"hop": 2, "between_forms": ["C", "D"], "atoms_that_move_A": [["Mo", 1.53]], "Mo_at_the_top": {"height_A": 0.05, "neighbours_A": {"Mo": [2.54, 2.65, 2.65, 2.85, 3.03, 3.08, 3.11, 3.12, 3.17]}, "next_atom_beyond_those_A": 3.6, "Voronoi_volume_A3": 19.1, "Bader_charge_e": 0.04}, "top_over_its_two_ends_eV": {"r²SCAN": [0.84, 0.57]}, "top_over_the_lowest_form_eV": {"r²SCAN": 2.51}}], "lowest_route_along_[1-10]": {"hops_in_a_repeat": 12, "repeat_A": {"[1-10]": 2.23, "[11-2]": 3.86}, "highest_hop": 2, "migration_barrier_eV": {"r²SCAN": 2.51, "PBEsol": 2.33, "RPBE": 2.34}}, "lowest_route_along_[11-2]": {"hops_in_a_repeat": 12, "repeat_A": {"[1-10]": 2.23, "[11-2]": 3.86}, "highest_hop": 2, "migration_barrier_eV": {"r²SCAN": 2.51, "PBEsol": 2.33, "RPBE": 2.34}}}, {"defect": "Hf as an interstitial, or on a site beside an interstitial Mo atom", "searched": {"PET-MAD": {"starts": 208, "forms": 87, "paths": 973}, "r²SCAN": {"forms": 14, "paths": 8, "further_tops_looked_at": 15}}, "forms": [{"form": "A", "Hf": {"height_A": 2.69, "neighbours_A": {"Mo": [2.78, 2.81, 2.88, 2.91, 2.92, 2.95, 2.97, 3.0, 3.01, 3.19, 3.24, 3.24, 3.29, 3.44, 3.51]}, "next_atom_beyond_those_A": 4.26, "Voronoi_volume_A3": 18.8, "from_the_nearest_Mo_site_A": 0.24, "Bader_charge_e": 1.32}, "Mo_atom_farthest_off_a_site": {"height_A": 0.27, "neighbours_A": {"Mo": [2.31, 2.46, 2.61, 2.67, 2.7, 2.75, 2.84, 2.94, 2.98, 2.99, 3.03]}, "next_atom_beyond_those_A": 3.44, "Voronoi_volume_A3": 14.5, "from_the_nearest_Mo_site_A": 1.67}, "Hf_to_that_A": 3.44, "host_atoms_well_off_their_sites": 4, "over_the_lowest_form_eV": {"r²SCAN": 0.0}}, {"form": "B", "Hf": {"height_A": 2.69, "neighbours_A": {"Mo": [2.77, 2.81, 2.88, 2.89, 2.94, 2.94, 2.98, 3.0, 3.02, 3.17, 3.23, 3.25, 3.3, 3.45, 3.51]}, "next_atom_beyond_those_A": 4.26, "Voronoi_volume_A3": 18.8, "from_the_nearest_Mo_site_A": 0.19, "Bader_charge_e": 1.32}, "Mo_atom_farthest_off_a_site": {"height_A": 0.45, "neighbours_A": {"Mo": [2.36, 2.58, 2.68, 2.69, 2.69, 2.79, 2.79, 2.81, 3.05, 3.05, 3.07]}, "next_atom_beyond_those_A": 3.36, "Voronoi_volume_A3": 15.0, "from_the_nearest_Mo_site_A": 1.47}, "Hf_to_that_A": 3.51, "host_atoms_well_off_their_sites": 5, "over_the_lowest_form_eV": {"r²SCAN": 0.01}}, {"form": "C", "Hf": {"height_A": 2.7, "neighbours_A": {"Mo": [2.77, 2.84, 2.85, 2.89, 2.89, 2.97, 2.99, 3.0, 3.01, 3.17, 3.18, 3.29, 3.3, 3.47, 3.53]}, "next_atom_beyond_those_A": 4.26, "Voronoi_volume_A3": 18.8, "from_the_nearest_Mo_site_A": 0.2, "Bader_charge_e": 1.32}, "Mo_atom_farthest_off_a_site": {"height_A": 0.3, "neighbours_A": {"Mo": [2.31, 2.48, 2.64, 2.65, 2.7, 2.74, 2.9, 2.91, 2.95, 3.01, 3.03]}, "next_atom_beyond_those_A": 3.48, "Voronoi_volume_A3": 14.6, "from_the_nearest_Mo_site_A": 1.63}, "Hf_to_that_A": 3.53, "host_atoms_well_off_their_sites": 4, "over_the_lowest_form_eV": {"r²SCAN": 0.02}}, {"form": "D", "Hf": {"height_A": 2.55, "neighbours_A": {"Mo": [2.37, 2.44, 2.7, 2.74, 2.74, 2.77, 2.86, 2.96, 2.97, 2.97, 3.0]}, "next_atom_beyond_those_A": 3.62, "Voronoi_volume_A3": 15.0, "from_the_nearest_Mo_site_A": 0.65, "Bader_charge_e": 0.85}, "Mo_atom_farthest_off_a_site": {"height_A": 0.19, "neighbours_A": {"Hf": [2.37], "Mo": [2.4, 2.61, 2.65, 2.68, 2.8, 2.91, 2.91, 2.95, 3.0, 3.03]}, "next_atom_beyond_those_A": 3.52, "Voronoi_volume_A3": 14.6, "from_the_nearest_Mo_site_A": 1.74}, "Hf_to_that_A": 2.37, "host_atoms_well_off_their_sites": 4, "over_the_lowest_form_eV": {"r²SCAN": 1.74}}], "lowest_form_over_the_lowest_state_of_Hf_here_eV": {"r²SCAN": 0.9, "PBEsol": 0.95, "RPBE": 0.85}, "main_hops": [{"hop": 1, "between_forms": ["D", "A"], "atoms_that_move_A": [["Mo", 2.62], ["Hf", 2.47]], "Hf_at_the_top": {"height_A": 2.66, "neighbours_A": {"Mo": [2.53, 2.53, 2.64, 2.66, 2.67, 2.77, 2.85, 3.08, 3.15]}, "next_atom_beyond_those_A": 3.21, "Voronoi_volume_A3": 16.7, "Bader_charge_e": 0.94}, "top_over_its_two_ends_eV": {"r²SCAN": [0.95, 2.69]}, "top_over_the_lowest_form_eV": {"r²SCAN": 2.69}}, {"hop": 2, "between_forms": ["D", "C"], "atoms_that_move_A": [["Mo", 2.64], ["Hf", 2.6]], "Hf_at_the_top": {"height_A": 2.72, "neighbours_A": {"Mo": [2.52, 2.54, 2.62, 2.67, 2.68, 2.81, 2.81, 3.09, 3.15]}, "next_atom_beyond_those_A": 3.21, "Voronoi_volume_A3": 16.7, "Bader_charge_e": 0.94}, "top_over_its_two_ends_eV": {"r²SCAN": [0.95, 2.67]}, "top_over_the_lowest_form_eV": {"r²SCAN": 2.69}}], "lowest_route_along_[1-10]": {"hops_in_a_repeat": 7, "repeat_A": {"[1-10]": 2.23, "[11-2]": 3.86}, "highest_hop": 2, "migration_barrier_eV": {"r²SCAN": 2.69, "PBEsol": 2.66, "RPBE": 2.58}}, "lowest_route_along_[11-2]": {"hops_in_a_repeat": 7, "repeat_A": {"[1-10]": 2.23, "[11-2]": 3.86}, "highest_hop": 2, "migration_barrier_eV": {"r²SCAN": 2.69, "PBEsol": 2.66, "RPBE": 2.58}}}], "result": {"in the perfect crystal": {"carried_in_r²SCAN_by": "Hf in place of Mo, with one Mo vacancy", "activation_energy_eV": {"r²SCAN": 4.39, "PBEsol": 4.22, "RPBE": 3.93}}, "along [1-10]": {"carried_in_r²SCAN_by": "Hf in place of Mo, with one Mo vacancy", "activation_energy_eV": {"r²SCAN": 3.02, "PBEsol": 2.86, "RPBE": 2.8}}, "along [11-2]": {"carried_in_r²SCAN_by": "Hf in place of Mo, with one Mo vacancy", "activation_energy_eV": {"r²SCAN": 3.02, "PBEsol": 2.86, "RPBE": 2.8}}, "segregation_energy_eV_negative_if_bound": {"r²SCAN": -0.38, "PBEsol": -0.33, "RPBE": -0.35}, "easiest_top_over_the_lowest_state_in_the_perfect_crystal_eV": {"r²SCAN": 2.64, "PBEsol": 2.53, "RPBE": 2.45}, "easiest_direction_less_the_perfect_crystal_eV": {"r²SCAN": -1.37, "PBEsol": -1.36, "RPBE": -1.13}, "agreement": "The methods agree on the sign. In r²SCAN, PBEsol and RPBE the activation energy is lower along the boundary. They span 0.24 eV, or 18% of the largest.", "with_the_segregation_energy_counted": {"about": "That difference plus the segregation energy is the change in the activation energy of the flux of Hf, while it's dilute and in equilibrium with the perfect crystal. A strongly bound one soon fills its sites, and then gains less.", "easiest_direction_less_the_perfect_crystal_eV": {"r²SCAN": -1.75, "PBEsol": -1.69, "RPBE": -1.48}, "agreement": "The methods agree on the sign. In r²SCAN, PBEsol and RPBE that flux has a lower activation energy along the boundary. They span 0.27 eV, or 15% of the largest."}, "log10_rates": {"about": "The common logarithm of (kT/h) exp(−E/kT), per second, with that activation energy as E. The prefactor is assumed, and entropies and correlation are left out, so it may be off by a few powers of ten.", "at_100_C": {"easiest direction": {"r²SCAN": -27.9, "PBEsol": -25.7, "RPBE": -24.9, "spread": 3.0}, "perfect crystal": {"r²SCAN": -46.4, "PBEsol": -44.1, "RPBE": -40.2, "spread": 6.2}}, "at_400_C": {"easiest direction": {"r²SCAN": -9.5, "PBEsol": -8.3, "RPBE": -7.8, "spread": 1.7}, "perfect crystal": {"r²SCAN": -19.7, "PBEsol": -18.4, "RPBE": -16.3, "spread": 3.4}}}}, "structures": {"of": "Hf in place of Mo, with one Mo vacancy, at the boundary, relaxed in r²SCAN", "cell_A": [[8.9117, 0.0, 0.0], [4.4559, 7.7178, 0.0], [0.0, 0.0, 27.8113]], "boundary_at_z_A": 13.91, "symbols": "Mo Mo Mo Mo Mo Mo Mo Mo Mo Mo Mo Mo Mo Mo Mo Mo Mo Mo Mo Mo Mo Mo Mo Mo Mo Mo Mo Mo Mo Mo Mo Mo Mo Mo Mo Mo Mo Mo Mo Mo Mo Mo Mo Mo Mo Mo Mo Mo Mo Mo Mo Mo Mo Mo Mo Mo Mo Mo Mo Mo Mo Mo Mo Mo Mo Mo Mo Mo Mo Mo Mo Mo Mo Mo Mo Mo Mo Mo Mo Mo Mo Mo Mo Mo Mo Mo Mo Mo Mo Mo Mo Mo Mo Mo Mo Mo Mo Mo Mo Mo Mo Mo Mo Mo Mo Mo Mo Mo Mo Mo Mo Mo Mo Mo Mo Mo Mo Mo Hf", "lowest_form_A": [[3.34, 1.93, 0.01], [1.06, 0.78, 1.22], [5.52, 3.34, 1.92], [5.62, 3.09, 25.91], [1.17, 0.51, 26.6], [5.57, 5.79, 0.01], [3.29, 4.64, 1.22], [7.74, 7.2, 1.92], [7.85, 6.95, 25.91], [3.4, 4.37, 26.6], [7.8, 1.93, 0.01], [5.51, 0.78, 1.22], [9.97, 3.34, 1.92], [10.08, 3.09, 25.91], [5.63, 0.51, 26.6], [10.03, 5.79, 0.01], [7.74, 4.64, 1.22], [12.2, 7.2, 1.92], [12.31, 6.95, 25.91], [7.85, 4.37, 26.6], [3.29, 2.07, 2.86], [1.06, 0.78, 3.8], [5.52, 3.35, 4.7], [3.3, 2.08, 5.62], [1.06, 0.78, 6.54], [5.52, 3.37, 7.5], [3.32, 2.1, 8.37], [1.07, 0.77, 9.22], [3.27, 1.96, 11.14], [1.15, 0.53, 13.06], [5.54, 3.31, 10.39], [3.34, 1.82, 14.0], [5.61, 3.04, 14.91], [1.16, 0.49, 15.81], [3.37, 1.78, 16.73], [5.62, 3.08, 17.64], [1.16, 0.5, 18.56], [3.4, 1.79, 19.46], [5.62, 3.07, 20.38], [1.16, 0.51, 21.29], [3.39, 1.79, 22.21], [5.62, 3.08, 23.13], [1.17, 0.51, 24.02], [3.4, 1.79, 24.96], [5.51, 5.92, 2.87], [3.29, 4.63, 3.8], [7.75, 7.22, 4.69], [5.52, 5.92, 5.62], [3.3, 4.64, 6.54], [7.75, 7.2, 7.41], [5.52, 5.9, 8.4], [3.33, 4.63, 9.36], [7.77, 7.26, 9.98], [5.56, 5.84, 11.17], [3.54, 4.26, 12.95], [5.61, 5.58, 14.0], [7.86, 6.93, 14.9], [3.39, 4.36, 15.81], [5.62, 5.65, 16.72], [7.84, 6.93, 17.65], [3.39, 4.36, 18.55], [5.62, 5.65, 19.47], [7.85, 6.94, 20.37], [3.39, 4.36, 21.29], [5.62, 5.65, 22.21], [7.85, 6.94, 23.13], [3.4, 4.37, 24.02], [5.63, 5.65, 24.96], [7.74, 2.07, 2.86], [5.52, 0.78, 3.8], [9.97, 3.36, 4.69], [7.74, 2.08, 5.62], [5.52, 0.79, 6.54], [9.98, 3.36, 7.42], [7.72, 2.1, 8.36], [5.52, 0.82, 9.27], [9.96, 3.32, 9.98], [7.84, 1.97, 11.13], [7.77, 6.87, 12.37], [10.07, 3.15, 12.39], [7.87, 1.82, 14.0], [10.07, 3.1, 14.92], [5.61, 0.51, 15.8], [7.86, 1.78, 16.73], [10.07, 3.08, 17.65], [5.62, 0.5, 18.54], [7.84, 1.79, 19.46], [10.07, 3.08, 20.38], [5.62, 0.5, 21.29], [7.85, 1.79, 22.21], [10.08, 3.08, 23.13], [5.62, 0.51, 24.02], [7.85, 1.79, 24.96], [9.97, 5.93, 2.87], [7.75, 4.64, 3.8], [12.2, 7.22, 4.7], [9.97, 5.93, 5.61], [7.74, 4.65, 6.54], [12.2, 7.2, 7.42], [9.98, 5.92, 8.36], [7.72, 4.64, 9.35], [12.18, 7.27, 9.98], [10.01, 5.8, 11.22], [7.68, 4.25, 12.93], [12.34, 6.87, 12.37], [10.07, 5.65, 14.0], [12.27, 6.93, 14.91], [7.84, 4.36, 15.81], [10.07, 5.64, 16.71], [12.3, 6.93, 17.64], [7.84, 4.36, 18.55], [10.07, 5.65, 19.46], [12.3, 6.94, 20.38], [7.85, 4.36, 21.29], [10.08, 5.65, 22.21], [12.31, 6.94, 23.13], [7.85, 4.37, 24.02], [10.08, 5.65, 24.96], [5.6, 0.81, 12.62]], "top_of_the_easiest_route_A": [[3.34, 1.93, 0.01], [1.06, 0.78, 1.22], [5.52, 3.34, 1.92], [5.62, 3.09, 25.91], [1.17, 0.51, 26.6], [5.57, 5.79, 0.01], [3.29, 4.64, 1.22], [7.74, 7.2, 1.92], [7.85, 6.95, 25.91], [3.4, 4.37, 26.6], [7.8, 1.93, 0.01], [5.51, 0.78, 1.22], [9.97, 3.34, 1.92], [10.08, 3.09, 25.91], [5.63, 0.51, 26.6], [10.03, 5.79, 0.01], [7.74, 4.64, 1.22], [12.2, 7.2, 1.92], [12.31, 6.95, 25.91], [7.85, 4.37, 26.6], [3.28, 2.07, 2.87], [1.06, 0.78, 3.8], [5.52, 3.36, 4.71], [3.28, 2.07, 5.61], [1.06, 0.79, 6.54], [5.51, 3.37, 7.43], [3.29, 2.08, 8.37], [1.07, 0.79, 9.27], [5.53, 3.36, 10.14], [3.29, 2.05, 11.1], [1.16, 0.75, 12.2], [5.56, 3.36, 12.59], [3.27, 1.9, 13.83], [1.21, 0.46, 15.73], [3.39, 1.7, 16.67], [5.63, 3.06, 17.68], [1.18, 0.48, 18.54], [3.39, 1.77, 19.45], [5.62, 3.07, 20.36], [1.17, 0.5, 21.28], [3.4, 1.78, 22.2], [5.63, 3.07, 23.12], [1.17, 0.51, 24.02], [3.4, 1.79, 24.96], [5.51, 5.93, 2.88], [3.29, 4.64, 3.81], [7.74, 7.22, 4.71], [5.52, 5.94, 5.62], [3.28, 4.65, 6.54], [7.74, 7.22, 7.46], [5.52, 5.94, 8.39], [3.28, 4.66, 9.3], [7.74, 7.23, 10.24], [5.57, 5.99, 11.15], [3.28, 4.64, 12.01], [5.49, 5.77, 13.9], [7.73, 6.97, 13.86], [3.33, 4.37, 15.86], [5.68, 5.66, 16.66], [7.84, 6.92, 17.61], [3.39, 4.35, 18.52], [5.62, 5.64, 19.45], [7.85, 6.92, 20.37], [3.4, 4.35, 21.29], [5.63, 5.64, 22.2], [7.85, 6.93, 23.12], [3.4, 4.37, 24.01], [5.63, 5.65, 24.96], [7.74, 2.07, 2.88], [5.52, 0.78, 3.8], [9.97, 3.36, 4.71], [7.74, 2.07, 5.61], [5.52, 0.79, 6.54], [9.97, 3.37, 7.45], [7.74, 2.08, 8.37], [5.51, 0.79, 9.28], [9.96, 3.35, 10.17], [7.76, 2.07, 11.07], [5.43, 0.76, 12.18], [9.96, 3.38, 12.71], [7.89, 1.87, 13.85], [10.09, 3.03, 15.1], [5.56, 0.38, 15.75], [7.85, 1.78, 16.75], [10.06, 3.05, 17.67], [5.62, 0.48, 18.55], [7.85, 1.78, 19.46], [10.08, 3.06, 20.38], [5.62, 0.5, 21.28], [7.85, 1.78, 22.21], [10.08, 3.07, 23.12], [5.62, 0.51, 24.02], [7.86, 1.79, 24.95], [9.97, 5.93, 2.87], [7.74, 4.64, 3.8], [12.2, 7.22, 4.71], [9.97, 5.94, 5.62], [7.74, 4.65, 6.54], [12.2, 7.22, 7.45], [9.97, 5.94, 8.39], [7.74, 4.67, 9.28], [12.2, 7.23, 10.18], [9.91, 5.98, 11.15], [7.76, 4.71, 12.11], [12.17, 7.21, 12.72], [10.07, 5.74, 13.94], [12.3, 6.94, 15.13], [7.9, 4.44, 15.68], [10.03, 5.65, 16.69], [12.32, 6.94, 17.68], [7.86, 4.36, 18.55], [10.08, 5.64, 19.45], [12.31, 6.92, 20.38], [7.85, 4.35, 21.28], [10.08, 5.64, 22.21], [12.31, 6.93, 23.12], [7.85, 4.37, 24.02], [10.08, 5.65, 24.95], [5.61, 3.01, 15.04]]}, "run_times": ["search for forms and paths on the learned potential PET-MAD, 23 runs (119 to 129 atoms): 2 to 3,413 s each on 8 vCPUs (AMD EPYC, AMD EPYC 9755, Intel Xeon).", "search for forms and paths on the learned potential PET-MAD, 3 runs (119 to 121 atoms): 24 to 4,892 s each on 16 vCPUs (AMD EPYC, AMD EPYC 9755).", "force constants on the learned potential PET-MAD, from which DFT's optimiser starts, 22 runs (119 to 121 atoms): 27 to 111 s each on 8 vCPUs (AMD EPYC, AMD EPYC 9755, Intel Xeon).", "r²SCAN relaxations of forms, paths and saddles in the DFT code, 25 runs (119 to 121 atoms): 13 to 218 s each on one H100.", "r²SCAN single point, with a search for lower electronic states, in the DFT code, 19 runs (119 to 128 atoms): 35 to 60 s each on one H100.", "PBEsol stresses of the perfect crystal, for its lattice, in the DFT code (1 atoms): 5 s on 16 vCPUs (AMD EPYC).", "PBEsol single point, with a search for lower electronic states, in the DFT code, 11 runs (119 to 128 atoms): 20 to 39 s each on one H100.", "RPBE stresses of the perfect crystal, for its lattice, in the DFT code (1 atoms): 4 s on 16 vCPUs (AMD EPYC).", "RPBE single point, with a search for lower electronic states, in the DFT code, 11 runs (119 to 128 atoms): 16 to 31 s each on one H100.", "r²SCAN relaxations of forms, paths and saddles in the DFT code, 7 runs (121 to 128 atoms): 589 to 5,669 s each on 8 vCPUs (AMD EPYC 9755).", "r²SCAN single point, with a search for lower electronic states, in the DFT code, 2 runs (120 to 128 atoms): 265 to 537 s each on 16 vCPUs (AMD EPYC).", "PBEsol single point, with a search for lower electronic states, in the DFT code, 2 runs (120 to 128 atoms): 143 to 201 s each on 16 vCPUs (AMD EPYC).", "RPBE single point, with a search for lower electronic states, in the DFT code, 2 runs (120 to 128 atoms): 108 to 193 s each on 16 vCPUs (AMD EPYC)."]}